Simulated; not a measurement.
{"formula": "SrHfSe3", "space_group": "Pnma", "property": "effective masses", "method": {"name": "r²SCAN+rVV10 without spin–orbit coupling or phonons, as the bare bands' conductivity masses, averaged over each edge's carriers at 300 K", "program": "The DFT code and BoltzTraP2 26.3.1", "known_error": "In our tests against HSE06 with spin–orbit coupling, r²SCAN's mean masses were 8% off for the electrons of 12 semiconductors and 13% off for the holes of nine, which were mostly too light."}, "notes": ["A carrier's mass is the harmonic mean over directions.", "The distance to the next band is the least at one k-point, among the states within 0.1 eV of the edge.", "The remaining notes are on the crystal's structure and ground state.", "The gap in r²SCAN+rVV10 is typically 20 to 30% too narrow, by our tests.", "With spin–orbit coupling a gap in r²SCAN+rVV10 is usually too narrow, so it needn't be nearer the real one than the gap without."], "caution": "The crystal's structure or ground state is in some doubt; see the notes after the results.", "structure": {"cell": {"a": 7.41, "b": 10.129, "c": 6.945}, "sites": [["Sr", "4c", 0.0899, 0.25, 0.469], ["Hf", "4a", 0, 0, 0], ["Se", "4c", 0.484, 0.25, 0.6039], ["Se", "8d", 0.1922, 0.551, 0.6853]], "relaxed_in": "r²SCAN+rVV10", "starting_structure": "a calculated one from the Open Quantum Materials Database"}, "values": {"electron_mass_mₑ": 0.42, "electron_masses_by_direction_mₑ": {"along b": 0.32, "along a": 0.47, "along c": 0.54}, "electron_density_of_states_mass_mₑ": 1.2, "effective_density_of_conduction_states_at_300_K_per_cm3": 3.5e+19, "conduction_bottom_at": "Γ", "distance_to_the_next_conduction_band_eV": 0.0, "hole_mass_mₑ": 0.49, "hole_masses_by_direction_mₑ": {"along b": 0.39, "along c": 0.53, "along a": 0.59}, "hole_density_of_states_mass_mₑ": 0.59, "effective_density_of_valence_states_at_300_K_per_cm3": 1.2e+19, "valence_top_at": "Γ", "distance_to_the_next_valence_band_eV": 0.0}, "ground_state": {"method": "r²SCAN+rVV10", "program": "dft", "energy_above_hull_meV_per_atom": 25, "magnetic_order": "none"}, "notes_on_the_results": {"notes": ["The remaining notes are on the crystal's structure and ground state.", "The ground state's band edges weren't searched for again with spin–orbit coupling, so its gap with that may be too wide."]}, "run_times": {"this_property": ["r²SCAN+rVV10 single point with band energies, 6 runs (20 atoms, 24 k-points): from 15 s (bands at 26 k-points) to 2.8 min (bands at 320 k-points) on 16 vCPUs, summing to 7.0 min.", "BoltzTraP2, band interpolation and Boltzmann transport (20 atoms, 9 bands, 637 irreducible k-points): 8 s on 4 vCPUs (AMD EPYC).", "Together these used 1.9 vCPU-hours."]}}